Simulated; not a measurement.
{"formula": "SrClF", "space_group": "P4/nmm", "property": "point defect", "of": {"defect": "La on Sr's site"}, "method": {"name": "HSE06 supercell at one k-point, with the atoms held where r²SCAN left them after a search in PBEsol, and corrected for its size", "program": "VASP 6.6.1, with our DFT code for the band gap and the permittivities, and pydefect 0.10.1 for the correction"}, "notes": ["Charges from +1 to −1 were calculated, in a supercell of 48 atoms whose images lie 10.8 Å apart. There, at one mean-value k-point, away from Γ, VASP relaxed eleven defect structures with PBEsol, and then, with r²SCAN, the best at each charge that the defect held. A relaxation stops, often at its first step in the second functional, once it is predicted to gain under 4 meV more in the first or 8 meV in the second, and that gain is counted. One that runs out of steps may have up to 50 meV left. The size correction (after Kumagai and Oba) uses a static permittivity of 8.1.", "Where La has a partly filled d or f shell, its levels are less sure, since its structures and spins come from semilocal functionals, and a hybrid too can misplace such a shell.", "Only the nearest neighbours are listed, so longer bonds may be left out.", "The remaining notes are on the crystal's structure and ground state.", "The gap of a halide in r²SCAN is typically 25 to 35% too narrow, by our tests."], "caution": "Some of these results are doubtful; see the notes after them.", "values": {"host_band_gap_eV": 7.37, "stable_charges": null, "transition_levels": [{"charges": "+1/0", "above_valence_band_eV": null, "below_conduction_band_eV": null}]}, "structure": {"origin_choice": 2, "cell": {"a": 4.124, "c": 6.98}, "sites": [["Sr", "2c", 0.25, 0.25, 0.2002], ["Cl", "2c", 0.25, 0.25, 0.6453], ["F", "2a", 0.75, 0.25, 0]], "relaxed_in": "r²SCAN", "starting_structure": "a measured one from the Crystallography Open Database"}, "ground_state": {"method": "r²SCAN", "program": "our DFT code", "energy_above_hull_meV_per_atom": 0, "magnetic_order": "none"}, "notes_on_the_results": {"notes": ["VASP then ran HSE06 on three of the defect's structures and on the perfect cell, with the atoms held. Those are the states that were stable in r²SCAN or might become so, with any other spin that lay lowest in PBEsol but that neither of the two could hold, and the hybrid hasn't tested any other charge. The valence-band top is the perfect cell's highest level, moved by r²SCAN's step from its k-point to the true top, and the gap of 7.4 eV is HSE06's by our DFT code.", "The study in r²SCAN has these doubts. At a charge of 0 the electron settles on La, whose empty 4f levels r²SCAN puts too low, so that charge's energy and levels aren't settled. The hybrid ran only on its structures, so a level beside a charge of 0 isn't settled here either.", "As the Fermi level rises through the gap, the defect's charge seems to go from +1 to 0. (+1/0) isn't settled, and came out 6.60 eV above the valence-band top and 0.76 eV below the conduction-band bottom. No negative state was found to be stable in the gap (though the crossing (0/−1) lies only 0.11 eV inside the conduction band).", "Counting from the valence-band top, the study from r²SCAN's energies, in the same gap, has (+1/0) at 6.40 eV. Not all of that study's levels are settled.", "At a charge of +1, it has 4 F at 2.41 Å and 5 Cl at 3.06 Å, where Sr had 4 F at 2.49 Å and 5 Cl at 3.11 Å. At a charge of 0, with one unpaired electron and 86% of the atoms' spin on one La, it has 4 F at 2.53 Å and 5 Cl at 3.01 to 3.12 Å, where Sr had 4 F at 2.49 Å and 5 Cl at 3.11 Å.", "HSE06 often makes so wide a gap too narrow, by a few tenths of an eV or, in the widest, by over 2 eV, so levels may lie further from one edge or both than is given, and one just inside the true gap may be missed."], "on_the_method": {"known_error": "Twenty donors' levels were 0.13 eV from measured ones on average, but the eight deeper than 0.1 eV were 0.3 off and the worst 1.2."}}, "run_times": {"this_property": ["Our DFT code, r²SCAN single point (6 atoms, 72 k-points): 8 s on 4 vCPUs (Intel Xeon).", "Our DFT code, HSE06 single point (6 atoms, 75 k-points): 8 s on 16 vCPUs (Intel Xeon).", "Our DFT code, r²SCAN single point with band energies (6 atoms, 245 k-points, bands at 4 k-points): 9 s on 4 vCPUs (Intel Xeon).", "Our DFT code, r²SCAN DFPT Γ-point phonons, permittivity and Born charges with their ground state (6 atoms, 72 k-points, further k-points of its own for the field's response): 15 s on 4 vCPUs (AMD EPYC).", "pydefect, finite-size charge corrections, 13 runs: 2 to 3 s each on 4 vCPUs (AMD EPYC), summing to 29 s.", "Its runs, timed or not, include those on the perfect crystal, and the semilocal search for the defect's structures."]}}